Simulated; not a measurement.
{"formula": "V3O5", "space_group": "P-1", "property": "electric field gradients and quadrupole couplings", "method": {"name": "r²SCAN+U (U = 1 eV on V)", "program": "dft", "known_error": "In our tests on 74 crystals, none a known magnet or with a U, 83 quadrupole couplings lay typically 10% from the measured ones, but small ones can be far off, and in four salts with nearly degenerate d orbitals Fe's Mössbauer splittings were mostly 1.6 to 3 times too large."}, "notes": ["The gradients are for atoms at rest. Vzz is the tensor's principal value of largest size. A coupling is the size of eQVzz/h, for the isotope's tabulated quadrupole moment Q (Stone, IAEA, INDC(NDS)-0833, 2021). A site's number counts its element's sites in the structure's order.", "The gradients are those of the magnetic state, whose order, uneven filling of the orbitals or slight distortion can give a site a gradient or an asymmetry that the structure's symmetry forbids. Where it makes a site's atoms differ, the largest is given. An NQR line leaves out the hyperfine field of that order, which would split it.", "The remaining notes are on the crystal's structure and ground state.", "In our tests on oxides, the gap in r²SCAN with a U missed measured ones by 0.5 eV on average, and was about as often too wide as too narrow.", "r²SCAN+U can choose the wrong magnetic order, or give one to a crystal that really has none.", "With a U, an order of the d orbitals can distort a crystal far more than it really does."], "caution": "The crystal's structure or ground state is in some doubt; see the notes after the results.", "values": {"sites": {"V1": {"Vzz_1e21_V_per_m2": -6.99, "asymmetry": 0.51, "Vzz_axis": "at 90° to its shortest bond (to O)", "isotope": "51V", "quadrupole_coupling_size_MHz": 8.79, "highest_NQR_line_MHz": 1.83}, "V2": {"Vzz_1e21_V_per_m2": -7.47, "asymmetry": 0.57, "Vzz_axis": "at 75° to its shortest bond (to O)", "isotope": "51V", "quadrupole_coupling_size_MHz": 9.39, "highest_NQR_line_MHz": 1.94}, "V3": {"Vzz_1e21_V_per_m2": 6.45, "asymmetry": 0.17, "Vzz_axis": "towards a neighbouring O", "isotope": "51V", "quadrupole_coupling_size_MHz": 8.1, "highest_NQR_line_MHz": 1.73}, "V4": {"Vzz_1e21_V_per_m2": -5.51, "asymmetry": 0.26, "Vzz_axis": "at 71° to its shortest bond (to O)", "isotope": "51V", "quadrupole_coupling_size_MHz": 6.93, "highest_NQR_line_MHz": 1.48}, "O1": {"Vzz_1e21_V_per_m2": -1.55, "asymmetry": 0.18, "isotope": "17O", "quadrupole_coupling_size_MHz": 0.962, "highest_NQR_line_MHz": 0.287}, "O2": {"Vzz_1e21_V_per_m2": -3.64, "asymmetry": 0.09, "isotope": "17O", "quadrupole_coupling_size_MHz": 2.25, "highest_NQR_line_MHz": 0.675}, "O3": {"Vzz_1e21_V_per_m2": 2.49, "asymmetry": 0.66, "isotope": "17O", "quadrupole_coupling_size_MHz": 1.54, "highest_NQR_line_MHz": 0.432}, "O4": {"Vzz_1e21_V_per_m2": -2.87, "asymmetry": 0.64, "isotope": "17O", "quadrupole_coupling_size_MHz": 1.78, "highest_NQR_line_MHz": 0.499}, "O5": {"Vzz_1e21_V_per_m2": 3.19, "asymmetry": 0.73, "isotope": "17O", "quadrupole_coupling_size_MHz": 1.97, "highest_NQR_line_MHz": 0.546}}}, "structure": {"cell": {"a": 5.085, "b": 5.62, "c": 6.948, "alpha": 108.93, "beta": 90.8, "gamma": 116.69}, "sites": [["V", "1a", 0, 0, 0], ["V", "1b", 0, 0, 0.5], ["V", "2i", 0.3617, 0.7329, 0.2758], ["V", "2i", 0.3722, 0.7381, 0.7768], ["O", "2i", 0.0502, 0.3956, 0.1647], ["O", "2i", 0.1926, 0.9921, 0.2485], ["O", "2i", 0.2673, 0.8333, 0.5515], ["O", "2i", 0.3471, 0.3728, 0.6613], ["O", "2i", 0.4167, 0.1531, 0.9389]], "relaxed_in": "r²SCAN+U (U = 1 eV on V)", "starting_structure": "a calculated one from the Materials Project"}, "ground_state": {"method": "r²SCAN+U", "program": "dft", "energy_above_hull_meV_per_atom": 0, "magnetic_order": "ferromagnetic"}, "notes_on_the_results": {"notes": ["By Löwdin's projections, V1's d orbitals hold 3.25 electrons, and dxy + dx²−y² − (dxz + dyz)/2 − dz² is −0.56, with z along the axis of Vzz; V2's d orbitals hold 3.26 electrons, and dxy + dx²−y² − (dxz + dyz)/2 − dz² is −0.56, with z along the axis of Vzz; V3's d orbitals hold 3.19 electrons, and dxy + dx²−y² − (dxz + dyz)/2 − dz² is +0.48, with z along the axis of Vzz. These counts move charge from anions to cations, so they compare only between sites with like neighbours, and to about 0.03 electron. A positive imbalance makes Vzz more positive, but uneven p orbitals, which aren't counted, often outweigh it.", "The remaining notes are on the crystal's structure and ground state.", "The crystal's relaxation began in space group C2/c with 16 atoms in the primitive cell, and didn't keep that symmetry.", "The electrons with a U may settle in several states, and this is the lowest that a search found in this cell."]}, "run_times": {"this_property": ["r²SCAN+U single point with electric field gradients (32 atoms, 120 k-points, spin-polarised): 2.0 min on 16 vCPUs (AMD EPYC).", "r²SCAN+U single point (32 atoms, 120 k-points, spin-polarised): 2.2 min on 16 vCPUs (AMD EPYC).", "Together these used 67 vCPU-minutes."]}}